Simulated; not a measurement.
{"formula": "Pr(OH)3", "space_group": "P6_3/m", "property": "dielectric response", "method": {"name": "r²SCAN perturbation theory, at 0 K", "program": "our DFT code", "known_error": "In our tests against measurements, in r²SCAN, electronic permittivities of main-group and closed-shell compounds were typically 4% too high (65 crystals); in oxides with 4f in the core, three electronic ones were within 7%, but no tested crystal was molecular or hydrogen-bonded."}, "notes": ["Harmonic stretches of bonds to H lie several per cent above the real ones.", "The indices and the reflectance, at normal incidence, hold well below the gap and above the vibrations, and the polarisability is by Clausius and Mossotti's relation. A single permittivity is a mean over directions, and the single index and the reflectance follow from the mean electronic permittivity. The principal indices are listed lowest first, and the birefringence is their spread.", "Tensors have x along a and y in the plane of a and b, and a Born tensor is that of the atom at its site's listed position, with a row for each direction of the field.", "The listed frequencies are harmonic, at Γ and transverse, with each degenerate set given once. Stability away from Γ wasn't calculated.", "The remaining notes are on the crystal's structure and ground state.", "Pr is calculated as trivalent, with its 4f electrons held in the core, so their moment and levels are left out. Its PAW file is pslibrary's, regenerated with an added f projector that was set by agreement with VASP.", "Pr's filled 4f level can really lie above the anions' bands, and narrow the gap greatly.", "The gap in r²SCAN is usually too narrow, unless a real 4f level lies inside it."], "caution": "Some of these results are doubtful; see the notes after them.", "structure": {"cell": {"a": 6.494, "c": 3.773}, "sites": [["Pr", "2c", "1/3", "2/3", 0.25], ["O", "6h", 0.3921, 0.0819, 0.25], ["H", "6h", 0.2749, 0.1313, 0.25]], "relaxed_in": "r²SCAN", "starting_structure": "a calculated one from the Materials Project"}, "values": {"static_permittivity": null, "electronic_permittivity": 3.15, "ionic_permittivity": null, "refractive_index": 1.77, "principal_refractive_indices": [1.754, 1.754, 1.814], "birefringence": 0.06, "reflectance_below_the_gap": 0.078, "electronic_polarisability_Å3_per_formula_unit": 6.86, "static_permittivity_tensor": null, "electronic_permittivity_tensor": [[3.08, 0, 0], [0, 3.08, 0], [0, 0, 3.29]], "born_charges_e": [{"site": "Pr", "mean": 3.71, "tensor": [[3.57, -0.02, 0], [0.02, 3.57, 0], [0, 0, 3.99]]}, {"site": "O", "mean": -1.57, "tensor": [[-1.06, -0.06, 0], [-0.04, -1.89, 0], [0, 0, -1.78]]}, {"site": "H", "mean": 0.34, "tensor": [[0.18, -0.01, 0], [-0.04, 0.38, 0], [0, 0, 0.45]]}], "infrared_active_frequencies_cm-1": [150, 283, 289, 320, 654, 3801], "permittivity_that_each_adds": null, "other_optical_frequencies_cm-1": [118, 143, 193, 222, 260, 262, 304, 305, 359, 365, 434, 442, 586, 638, 672, 681, 723, 3794, 3800, 3800], "highest_polar_longitudinal_frequency_cm-1": 3805}, "ground_state": {"method": "r²SCAN", "program": "our DFT code", "energy_above_hull_meV_per_atom": 0, "magnetic_order_without_4f_moments": "none"}, "notes_on_the_results": {"notes": ["The static permittivity is too unsure to count as a result. It rests on a polar vibration so soft, at 150 cm⁻¹, that a small error in the forces would change it by more than a fifth. As calculated, the static permittivity would be 7.20 in the plane of a and b and 44.3 along c, with a mean of 19.6. The polar vibrations' mean frequency, weighted by what each adds and taken over inverse squares, is only roughly 161 cm⁻¹.", "The lowest optical vibration's kinetic energy is 95% Pr, and the highest one's 94% H.", "The structure's symmetry forbids piezoelectricity.", "The remaining notes are on the crystal's structure and ground state.", "Learned potentials relaxed some other structures of this formula and put them higher, and DFT didn't calculate them, so one may still be lower."]}, "run_times": {"this_property": ["Our DFT code, r²SCAN DFPT Γ-point phonons, permittivity and Born charges with their ground state (14 atoms, 96 k-points, 96-point k-mesh for the field's response in a reduced basis, 360-point k-mesh for the sum of the electric susceptibility): 96 s on 16 vCPUs (AMD EPYC)."]}}